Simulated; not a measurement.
{"formula": "CsLiCeSe3", "space_group": "P2_1/m", "property": "electric field gradients and quadrupole couplings", "method": {"name": "r²SCAN+rVV10", "program": "dft", "known_error": "In our tests on 74 crystals, 83 quadrupole couplings of various elements lay typically 10% from the measured ones, and within 25% four times in five, though small ones can be far off."}, "notes": ["The gradients are for atoms at rest. Vzz is the tensor's principal value of largest size. A coupling is the size of eQVzz/h, for the isotope's tabulated quadrupole moment Q (Stone, IAEA, INDC(NDS)-0833, 2021). A site's number counts its element's sites in the structure's order.", "Spin–orbit coupling is left out, which can move the gradients at and beside Ce. In our tests it moved some heavy elements' by next to nothing, and Bi's in Bi₂Se₃ by over half.", "The remaining notes are on the crystal's structure and ground state.", "r²SCAN leaves the 4f electron of trivalent Ce at the Fermi level, which can make an insulator a metal. A partly filled 4f shell has several states in r²SCAN, and a calculation can end in one that is up to 0.1 eV per atom above the lowest."], "caution": "Some of these results are doubtful; see the notes after them.", "structure": {"cell": {"a": 9.39, "b": 4.32, "c": 9.927, "beta": 109.03}, "sites": [["Cs", "2e", 0.2171, 0.25, 0.2618], ["Li", "2e", 0.0789, 0.25, 0.5976], ["Ce", "2e", 0.6825, 0.25, 0.153], ["Se", "2e", 0.1278, 0.25, 0.8681], ["Se", "2e", 0.5252, 0.25, 0.8485], ["Se", "2e", 0.8002, 0.25, 0.4464]], "relaxed_in": "r²SCAN+rVV10", "starting_structure": "a calculated one from the Alexandria database"}, "values": {"sites": {"Cs": {"Vzz_1e21_V_per_m2": -5.0, "asymmetry": 0.73, "isotope": "133Cs", "quadrupole_coupling_size_MHz": 0.415, "highest_NQR_line_MHz": 0.084}, "Li": {"Vzz_1e21_V_per_m2": -0.041, "asymmetry": 0.99, "isotope": "7Li", "quadrupole_coupling_size_MHz": 0.04, "highest_NQR_line_MHz": 0.023}, "Ce": {"Vzz_1e21_V_per_m2": 7.84, "asymmetry": 0.21}, "Se1": {"Vzz_1e21_V_per_m2": 1.01, "asymmetry": 0.06}, "Se2": {"Vzz_1e21_V_per_m2": 0.66, "asymmetry": 0.12}, "Se3": {"Vzz_1e21_V_per_m2": 2.16, "asymmetry": 0.38}}}, "ground_state": {"method": "r²SCAN+rVV10", "program": "dft", "energy_above_hull_meV_per_atom": 23, "magnetic_order": "none"}, "notes_on_the_results": {"notes": ["Where the asymmetry is near 1, Vzz's sign and axis say little.", "The remaining notes are on the crystal's structure and ground state.", "At its size, the gap in r²SCAN+rVV10 is typically 20 to 40% too narrow, by our tests, and can be under half the real one.", "Its Ce comes out tetravalent, with no moment, which is doubtful in a compound without N, O, F or Cl: in our tests Ce was trivalent in all 30 such compounds that had a gap and a measured structure, though most of their formulas ask for that. So the real crystal, if it exists, may have moments on Ce, and then a narrower gap or none, whatever the method's usual error."]}, "run_times": {"this_property": ["r²SCAN+rVV10 single point with electric field gradients (12 atoms, 120 k-points): 49 s on 16 vCPUs (Intel Xeon)."]}}